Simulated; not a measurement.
{"formula": "CoGa2IO8", "space_group": "Cmmm", "property": "effective masses", "method": {"name": "r²SCAN without spin–orbit coupling or phonons, as the bare bands' conductivity masses, averaged over each edge's carriers at 300 K", "program": "The DFT code and BoltzTraP2 26.3.1"}, "notes": ["A carrier's mass is the harmonic mean over directions.", "The distance to the next band is the least at one k-point, among the states within 0.1 eV of the edge.", "Values are capped at 50 mₑ. A heavier mass is only rough, and the interpolation's noise can make it far too light.", "Coordinates of k are in the reciprocal axes of the conventional cell."], "caution": "Some of these results are doubtful; see the notes after them.", "values": {"electron_mass_mₑ": 0.52, "electron_masses_by_direction_mₑ": {"along a": 0.44, "along b": 0.52, "along c": 0.61}, "electron_density_of_states_mass_mₑ": 0.5, "effective_density_of_conduction_states_at_300_K_per_cm3": 8.8e+18, "conduction_bottom_at": "Γ", "distance_to_the_next_conduction_band_eV": 0.94, "hole_mass_mₑ": 4.0, "hole_masses_by_direction_mₑ": {"along a": 1.8, "along b": 5.0, "along c": "over 50"}, "hole_density_of_states_mass_mₑ": 7.5, "effective_density_of_valence_states_at_300_K_per_cm3": 5.2e+20, "valence_top_at": "zone-boundary point k = (0, 1, 0.5)", "distance_to_the_next_valence_band_eV": 0.43}, "structure": {"cell": {"a": 6.276, "b": 6.661, "c": 5.843}, "sites": [["Co", "2a", 0, 0, 0], ["Ga", "4l", 0, 0.5, 0.2355], ["I", "2d", 0, 0, 0.5], ["O", "4g", 0.2993, 0, 0], ["O", "4h", 0.3049, 0, 0.5], ["O", "8n", 0, 0.1846, 0.2542]], "relaxed_in": "r²SCAN", "starting_structure": "a calculated one from the Alexandria database"}, "ground_state": {"method": "r²SCAN", "program": "dft", "energy_above_hull_meV_per_atom": 37, "magnetic_order": "none", "kind_of_order_is_decided_in_this_method": false}, "notes_on_the_results": {"notes": ["Holes, whose edge lies at the zone-boundary point k = (0, 1, 0.5): 1.81 mₑ along a, 4.95 along b and 2500 along c, with a harmonic mean of 3.98. Their density-of-states mass, with all bands and valleys, is 7.50 mₑ. At the edge's own wavevector, the next band lies 1.01 eV lower. Among the states within 0.1 eV of the edge, that vertical distance falls to about 0.43 eV.", "HSE06 puts the valence top at zone-boundary point k = (0, 1, 0), so the holes' masses may differ from these.", "The gap of these bands, 0.73 eV, is well under HSE06's with spin–orbit coupling, 2.24, but HSE06 can overstate the gaps of such compounds, so either may be the nearer.", "The remaining notes are on the crystal's structure and ground state.", "A rougher run with a net moment of 2 μB held in the primitive cell lay 23 meV per atom lower, so a state with moments probably lies lower.", "At its size, the gap in r²SCAN is typically 20 to 40% too narrow, by our tests, and can be under half the real one."], "on_the_method": {"known_error": "We have no test on bands as narrow as its holes', whose masses depend strongly on the functional, and whose real carriers often hop as small polarons."}}, "run_times": {"this_property": ["r²SCAN single point with band energies, 2 runs (12 atoms, 192 k-points): 11 s (bands at 4 k-points) and 18 s (bands at 93 k-points) on 4 vCPUs (Intel Xeon).", "r²SCAN single point with band energies, 4 runs (12 atoms, 192 k-points): from 9 s (bands at 320 k-points) to 14 s (bands at 291 k-points) on 16 vCPUs, summing to 42 s.", "BoltzTraP2, band interpolation and Boltzmann transport (12 atoms, 3 bands, 472 irreducible k-points): 26 s on 4 vCPUs (AMD EPYC).", "Together these used 15 vCPU-minutes."]}}